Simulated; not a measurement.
{"material": "WAlB", "structure_type": "MoAlB type", "space_group": "Cmcm (63)", "method": "Plane-wave PAW DFT, on a perfect, fully ordered crystal. r²SCAN, PBEsol and RPBE each relaxed it at 0 K within its space group, and searched its primitive cell for a lower electronic or magnetic state. Each keeps its own lattice. The main method is r²SCAN, whose lattice and moments any further method takes, with no such search. Spin–orbit coupling is left out unless it's named. Each film or square line is a flawless single crystal at 295 K, with the bulk's bands, and with walls that are assumed to scatter every electron diffusely. Grain boundaries, liners, surface states and confinement are left out, so the narrowest widths only show that model's limit. It's solved in the relaxation-time approximation, in which each state takes the transport time of the nearest patch of the Fermi surface in the bulk's full Boltzmann solution for scattering by phonons. A mean is over 192 evenly spread orientations, as for long grains in series.", "lab_check": "This model passed its lab check on elemental metals' films. With diffuse faces the main method differed from 16 measured rises in resistivity of thin single-crystal films, of 6 elemental metals and nearly all from one laboratory, by 39% on average (12 too low), where our limit for passing is 50%, and gave about half of the one magnet's. It differed from 12 less certain values by a factor of 1.5 on average. An earlier study of this model missed a stricter limit on more films. Lines are unchecked. No compound has a firm check.", "conventional_cell_by_method": {"r²SCAN": {"a_A": 3.2034, "b_A": 13.911, "c_A": 3.1062}, "PBEsol": {"a_A": 3.1933, "b_A": 13.9079, "c_A": 3.1022}, "RPBE": {"a_A": 3.2387, "b_A": 14.0601, "c_A": 3.1352}}, "primitive_cell_in_r²SCAN": {"vectors_A": [[1.6017, -6.9555, 0.0], [1.6017, 6.9555, 0.0], [0.0, 0.0, 3.1062]], "fractional_sites": [["Al", 0.6999, 0.3001, 0.25], ["Al", 0.3001, 0.6999, 0.75], ["B", 0.5345, 0.4655, 0.25], ["B", 0.4655, 0.5345, 0.75], ["W", 0.0902, 0.9098, 0.75], ["W", 0.9098, 0.0902, 0.25]]}, "largest_difference_from_a_fuller_solution_on_the_Cartesian_axes_at_5_to_20_nm_percent": {"r²SCAN": 1.5, "PBEsol": 1.2, "RPBE": 1.4, "r²SCAN with spin–orbit coupling": 1.0}, "widths_nm": [2, 3, 4, 5, 7, 10, 15, 20, 30, 50], "mean_resistivity_uohm_cm": {"r²SCAN": {"bulk": 29.7, "film": [103.0, 81.7, 70.0, 62.7, 53.8, 46.8, 41.1, 38.1, 35.1, 32.8], "line": [196.0, 142.0, 114.0, 97.7, 78.3, 63.6, 52.0, 46.2, 40.4, 35.9]}, "PBEsol": {"bulk": 28.7, "film": [98.5, 77.9, 66.8, 59.9, 51.5, 44.9, 39.4, 36.6, 33.8, 31.6], "line": [186.0, 135.0, 109.0, 92.9, 74.7, 60.8, 49.8, 44.3, 38.8, 34.5]}, "RPBE": {"bulk": 32.0, "film": [105.0, 83.6, 72.0, 64.6, 55.8, 48.8, 43.1, 40.2, 37.3, 35.1], "line": [196.0, 142.0, 115.0, 98.9, 79.8, 65.3, 53.9, 48.1, 42.5, 38.1]}, "r²SCAN with spin–orbit coupling": {"bulk": 35.9, "film": [120.0, 95.5, 82.1, 73.6, 63.5, 55.4, 48.8, 45.5, 42.1, 39.4], "line": [225.0, 163.0, 132.0, 113.0, 91.2, 74.5, 61.3, 54.7, 48.1, 42.9]}}, "least_and_most_of_the_orientations_tried_in_r²SCAN_uohm_cm": {"film": {"5 nm": [18.3, 135.0], "10 nm": [15.0, 97.9], "20 nm": [13.2, 77.2]}, "line": {"5 nm": [31.8, 198.0], "10 nm": [21.9, 127.0], "20 nm": [16.7, 90.7]}}, "by_top_face_in_r²SCAN_uohm_cm": {"(001), with the current along [100]": {"film": {"5 nm": 23.8, "10 nm": 18.2, "20 nm": 15.0}, "line": {"5 nm": 31.8, "10 nm": 21.9, "20 nm": 16.7}}, "(001), with the current at right angles to [100]": {"film": {"5 nm": 114.0, "10 nm": 85.8, "20 nm": 70.8}, "line": {"5 nm": 198.0, "10 nm": 127.0, "20 nm": 90.7}}, "(100), with the current along [001]": {"film": {"5 nm": 49.2, "10 nm": 36.9, "20 nm": 29.3}, "line": {"5 nm": 65.5, "10 nm": 43.9, "20 nm": 32.4}}, "(100), with the current at right angles to [001]": {"film": {"5 nm": 135.0, "10 nm": 97.9, "20 nm": 77.2}, "line": {"5 nm": 198.0, "10 nm": 127.0, "20 nm": 90.7}}, "(010), with the current along [001]": {"film": {"5 nm": 32.1, "10 nm": 26.4, "20 nm": 23.4}, "line": {"5 nm": 65.3, "10 nm": 43.8, "20 nm": 32.3}}, "(010), with the current at right angles to [001]": {"film": {"5 nm": 18.3, "10 nm": 15.0, "20 nm": 13.2}, "line": {"5 nm": 31.8, "10 nm": 21.9, "20 nm": 16.7}}, "(110), with the current along [001]": {"film": {"5 nm": 49.0, "10 nm": 36.6, "20 nm": 29.2}, "line": {"5 nm": 65.7, "10 nm": 44.1, "20 nm": 32.5}}, "(110), with the current at right angles to [001]": {"film": {"5 nm": 129.0, "10 nm": 93.4, "20 nm": 73.8}, "line": {"5 nm": 189.0, "10 nm": 121.0, "20 nm": 86.8}}, "(101), with the current along [10-1]": {"film": {"5 nm": 32.5, "10 nm": 24.8, "20 nm": 20.4}, "line": {"5 nm": 42.7, "10 nm": 29.6, "20 nm": 22.6}}, "(101), with the current at right angles to [10-1]": {"film": {"5 nm": 121.0, "10 nm": 90.6, "20 nm": 73.6}, "line": {"5 nm": 198.0, "10 nm": 127.0, "20 nm": 90.5}}, "(011), with the current along [100]": {"film": {"5 nm": 23.6, "10 nm": 18.1, "20 nm": 15.0}, "line": {"5 nm": 31.9, "10 nm": 22.0, "20 nm": 16.8}}, "(011), with the current at right angles to [100]": {"film": {"5 nm": 109.0, "10 nm": 82.7, "20 nm": 68.6}, "line": {"5 nm": 191.0, "10 nm": 123.0, "20 nm": 88.0}}, "(111), with the current along [10-1]": {"film": {"5 nm": 32.5, "10 nm": 24.8, "20 nm": 20.4}, "line": {"5 nm": 42.8, "10 nm": 29.6, "20 nm": 22.7}}, "(111), with the current at right angles to [10-1]": {"film": {"5 nm": 120.0, "10 nm": 89.1, "20 nm": 72.3}, "line": {"5 nm": 194.0, "10 nm": 124.0, "20 nm": 88.9}}}, "mean_resistivity_of_a_10_nm_line": {"range_across_methods_as_percent_of_their_mean": 21.0, "over_copper's_in_the_same_functional": {"r²SCAN": 7.83, "PBEsol": 7.57, "RPBE": 7.52, "r²SCAN with spin–orbit coupling": 9.17}}, "mean_resistivity_of_a_5_nm_line": {"range_across_methods_as_percent_of_their_mean": 20.0, "over_copper's_in_the_same_functional": {"r²SCAN": 6.73, "PBEsol": 6.47, "RPBE": 6.41, "r²SCAN with spin–orbit coupling": 7.8}}, "run_times": ["r²SCAN relaxation of the crystal, with a search for lower electronic states, in the DFT code (6 atoms): 145 s on 32 vCPUs (AMD EPYC).", "PBEsol relaxation of the crystal, with a search for lower electronic states, in the DFT code (6 atoms): 108 s on 32 vCPUs (AMD EPYC).", "RPBE relaxation of the crystal, with a search for lower electronic states, in the DFT code (6 atoms): 55 s on 32 vCPUs (AMD EPYC).", "r²SCAN phonons and phonon-limited resistivity, in the DFT code (6 atoms): 2,968 s on 32 vCPUs (AMD EPYC).", "PBEsol phonons and phonon-limited resistivity, in the DFT code (6 atoms): 2,090 s on 32 vCPUs (Intel Xeon).", "RPBE phonons and phonon-limited resistivity, in the DFT code (6 atoms): 2,684 s on 32 vCPUs (Intel Xeon).", "r²SCAN with spin–orbit coupling phonons and phonon-limited resistivity, in the DFT code (6 atoms): 973 s on one H100."]}